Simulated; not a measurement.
{"material": "amorphous Si₇₆Al₂₄ oxide", "family": "silicate glasses and oxynitrides", "design": {"base": "Si", "second": "Al", "second_percent": 24, "third": null, "third_percent": 0, "fourth": null, "fourth_percent": 0, "nitrogen": 0}, "nominal_atomic_percent": {"Al": 8.33, "O": 65.28, "Si": 26.39}, "method": "One cell of this glass, which learned potentials quenched from the melt and DFT then relaxed. One cell's values scatter about the glass's. Springs kept the hot anions from pairing. So fast a quench leaves more disorder than a real glass has, and the composition may really crystallise or unmix. VASP then calculated the cells in r²SCAN+rVV10 at one k-point, without spin. A learned potential proposes how the ions follow a strain or a field, and directions in which it slides are pinned. That can leave one cell's modulus a fifth too high. The moduli are Voigt's averages, an upper bound. Neighbours are counted within 1.32 times the cation's usual distance to its three nearest anions, and their means are over the cations. The mean bond length averages each kind of bond's median. The formation energy is from the elements' crystals and molecules, with no correction. The electrons' responses are plain r²SCAN's. The spectrum is of independent electrons on a finer mesh, with the empty bands raised by HSE06's shift. Tauc's line is fitted where α is 30,000 to 200,000 per cm, and no gap is given where it ends well below the cells' lowest transitions. The index is at 633 nm, from ε∞ in a finite field, with that spectrum's dispersion.", "check_against_measurements": {"summary": "Against measurements on dense films and bulk glasses of oxides and oxynitrides, this method's mean error, and its root-mean-square error in a change, were: density 1% low and 5% (45 cases); Young's modulus 18% low and 21% (29 cases); index 1% high and 3% (34 cases); dielectric constant κ 3% low and 37% (76 cases); Tauc gap 13% low and 23% (31 cases, and 1 with no value). Over amorphous materials of all sorts, they were 1% high and 2% for 50 bond lengths, and 1% high and 13% for 53 coordination numbers. No formation energy or thermal conductivity was compared.", "properties": {"density": {"bar": "met", "least_change_taken_as_resolved": "12%"}, "Young's modulus": {"bar": "missed, with an error in a change of 21% (23% among films), against a bar of 11% and 64% for predicting no change", "least_change_taken_as_resolved": "26%"}, "refractive index": {"bar": "missed, with an error in a change of 4.1% among films, against a bar of 3.5% and 19% for predicting no change", "least_change_taken_as_resolved": "7%"}, "dielectric constant κ": {"bar": "missed, with an error in a change of 37% (45% among films), against a bar of 15% and 90% for predicting no change", "least_change_taken_as_resolved": "45%"}, "Tauc gap": {"bar": "missed, with an error in a change of 23%, against a bar of 9% and 39% for predicting no change", "least_change_taken_as_resolved": "26%"}, "mean bond length": {"bar": "missed, with an error in a change of 2.7% among films, against a bar of 2% and 22% for predicting no change", "least_change_taken_as_resolved": "4%"}, "mean coordination number": {"bar": "missed, with an error in a change of 13% (15% among films), against a bar of 10% and 69% for predicting no change", "least_change_taken_as_resolved": "17%"}}}, "atoms_in_the_cell": {"Al": 8, "O": 64, "Si": 26}, "density_g_per_cm3": 2.236, "youngs_modulus_gpa": 69.989, "mean_coordination": 3.971, "mean_bond_length_angstrom": 1.644, "formation_energy_ev_per_atom": -2.991, "bulk_modulus_gpa": 38.215, "shear_modulus_gpa": 29.29, "failures": [], "structure_from_the_learned_potential": {"cubic_cell_side_angstrom": 11.372, "positions_angstrom": {"Al": [[9.462, 10.978, 11.067], [7.419, 7.507, 7.253], [3.171, 6.016, 6.866], [1.97, 3.734, 6.44], [9.873, 6.968, 0.767], [3.023, 7.291, 9.739], [10.401, 3.063, 2.254], [2.696, 0.914, 7.446]], "O": [[6.967, 6.0, 7.963], [2.6, 8.926, 10.146], [3.684, 11.331, 10.624], [9.563, 7.408, 10.516], [1.337, 2.134, 7.0], [10.494, 8.84, 6.047], [5.569, 0.91, 0.748], [6.909, 7.853, 10.278], [8.616, 3.559, 9.924], [8.85, 8.162, 8.16], [10.047, 1.701, 3.185], [4.147, 10.025, 8.332], [11.078, 11.164, 10.307], [6.352, 6.235, 0.902], [7.07, 1.451, 2.801], [2.352, 8.329, 1.684], [1.922, 11.134, 8.715], [9.46, 10.248, 1.299], [10.911, 10.938, 4.536], [8.356, 0.306, 4.704], [11.282, 7.448, 1.54], [7.298, 3.026, 0.723], [5.489, 6.751, 4.999], [3.822, 2.07, 8.097], [5.09, 3.088, 2.132], [3.333, 0.308, 5.977], [11.089, 6.841, 7.603], [8.776, 4.166, 7.44], [6.165, 8.605, 7.609], [4.24, 8.938, 5.891], [1.539, 6.419, 9.648], [8.971, 5.566, 1.287], [3.735, 4.26, 6.735], [3.583, 1.704, 3.804], [3.833, 10.507, 1.791], [8.298, 7.899, 1.642], [10.31, 1.822, 5.742], [1.672, 6.242, 3.114], [4.466, 6.658, 10.425], [0.004, 4.3, 2.8], [4.248, 8.363, 3.363], [6.124, 3.543, 7.828], [4.99, 8.458, 0.799], [3.671, 7.375, 7.96], [10.857, 4.794, 9.125], [11.13, 0.112, 7.54], [7.349, 5.94, 3.333], [5.624, 0.037, 4.482], [9.458, 8.952, 3.653], [1.546, 4.147, 4.879], [10.462, 2.439, 8.347], [6.997, 4.72, 5.626], [0.682, 8.609, 3.815], [8.584, 1.068, 10.935], [11.326, 9.186, 8.557], [8.58, 9.887, 10.057], [7.954, 7.202, 5.638], [5.145, 2.209, 5.818], [2.604, 3.865, 2.527], [1.616, 5.174, 7.442], [10.005, 2.968, 0.638], [3.009, 6.762, 5.341], [3.098, 1.598, 1.253], [7.268, 10.133, 2.852]], "Si": [[4.204, 7.711, 4.819], [6.992, 6.167, 4.875], [3.573, 2.602, 2.452], [4.045, 0.371, 0.771], [4.612, 8.749, 7.44], [8.424, 8.34, 9.891], [5.685, 7.297, 11.237], [4.773, 2.991, 7.173], [1.131, 7.655, 2.54], [8.639, 2.615, 11.25], [9.648, 3.783, 8.737], [9.888, 0.833, 4.502], [7.061, 0.127, 3.724], [10.766, 9.317, 4.507], [0.551, 5.841, 8.551], [6.276, 2.129, 1.569], [7.662, 6.316, 1.823], [1.452, 4.663, 3.359], [11.077, 1.652, 7.119], [3.86, 8.889, 1.885], [4.418, 0.998, 5.002], [3.144, 10.28, 9.57], [10.439, 8.293, 7.546], [7.224, 4.605, 7.241], [8.626, 9.388, 2.341], [0.23, 10.734, 8.895]]}}, "structure_relaxed_by_dft": {"cubic_cell_side_angstrom": 11.352, "positions_angstrom": {"Al": [[9.435, 10.966, 11.047], [7.405, 7.504, 7.227], [3.156, 6.01, 6.846], [1.964, 3.723, 6.443], [9.859, 6.96, 0.764], [3.024, 7.276, 9.718], [10.388, 3.044, 2.238], [2.676, 0.912, 7.442]], "O": [[6.935, 6.003, 7.938], [2.606, 8.907, 10.133], [3.686, 11.315, 10.602], [9.556, 7.394, 10.49], [1.321, 2.129, 6.995], [10.478, 8.827, 6.032], [5.575, 0.922, 0.749], [6.905, 7.843, 10.256], [8.586, 3.567, 9.917], [8.836, 8.142, 8.138], [10.008, 1.694, 3.171], [4.134, 10.019, 8.308], [11.056, 11.146, 10.311], [6.348, 6.207, 0.887], [7.047, 1.435, 2.824], [2.357, 8.317, 1.673], [1.909, 11.114, 8.71], [9.423, 10.231, 1.289], [10.9, 10.925, 4.521], [8.341, 0.282, 4.713], [11.258, 7.46, 1.537], [7.316, 3.033, 0.769], [5.489, 6.748, 4.997], [3.803, 2.065, 8.082], [5.088, 3.095, 2.142], [3.3, 0.303, 5.97], [11.074, 6.824, 7.581], [8.766, 4.189, 7.434], [6.156, 8.605, 7.58], [4.224, 8.938, 5.864], [1.535, 6.418, 9.637], [8.973, 5.543, 1.274], [3.731, 4.259, 6.73], [3.581, 1.681, 3.784], [3.844, 10.497, 1.782], [8.287, 7.871, 1.636], [10.281, 1.821, 5.735], [1.658, 6.235, 3.104], [4.466, 6.638, 10.394], [11.348, 4.279, 2.805], [4.264, 8.344, 3.341], [6.122, 3.526, 7.82], [4.995, 8.442, 0.786], [3.664, 7.371, 7.935], [10.833, 4.794, 9.127], [11.093, 0.11, 7.542], [7.336, 5.912, 3.318], [5.606, 0.01, 4.501], [9.447, 8.934, 3.64], [1.545, 4.15, 4.885], [10.427, 2.44, 8.34], [6.983, 4.702, 5.614], [0.698, 8.604, 3.811], [8.55, 1.071, 10.908], [11.31, 9.166, 8.547], [8.578, 9.875, 10.017], [7.954, 7.179, 5.62], [5.125, 2.202, 5.804], [2.601, 3.864, 2.535], [1.612, 5.163, 7.437], [10.017, 2.949, 0.618], [3.002, 6.753, 5.321], [3.098, 1.611, 1.236], [7.241, 10.094, 2.859]], "Si": [[4.2, 7.701, 4.8], [6.984, 6.147, 4.86], [3.568, 2.602, 2.448], [4.05, 0.383, 0.764], [4.6, 8.745, 7.412], [8.417, 8.326, 9.863], [5.683, 7.276, 11.207], [4.765, 2.985, 7.165], [1.134, 7.652, 2.532], [8.629, 2.615, 11.236], [9.625, 3.788, 8.735], [9.865, 0.831, 4.496], [7.039, 0.105, 3.739], [10.755, 9.304, 4.495], [0.549, 5.831, 8.544], [6.276, 2.132, 1.589], [7.656, 6.282, 1.809], [1.444, 4.658, 3.363], [11.044, 1.65, 7.115], [3.865, 8.879, 1.87], [4.396, 0.982, 4.999], [3.139, 10.264, 9.555], [10.424, 8.277, 7.53], [7.207, 4.6, 7.231], [8.603, 9.364, 2.335], [0.224, 10.714, 8.895]]}}, "run_times": ["melt and quench on the learned potential PET-MAD-S 1.6, 6 runs (98 atoms): 2,923 to 3,448 s each on 4 vCPUs (Intel Xeon).", "r²SCAN+rVV10 relaxation in VASP, 6 runs (98 atoms): 267 to 419 s each on 16 vCPUs (AMD EPYC, Intel Xeon).", "r²SCAN response to a field in VASP, 4 runs (98 atoms): 733 to 1,367 s each on 16 vCPUs (AMD EPYC, Intel Xeon).", "r²SCAN+rVV10 force constants in VASP, 4 runs (98 atoms): 367 to 685 s each on 16 vCPUs (AMD EPYC, Intel Xeon).", "r²SCAN+rVV10 elastic constants in VASP, 6 runs (98 atoms): 720 to 1,055 s each on 16 vCPUs (AMD EPYC, Intel Xeon).", "HSE06 levels in VASP, 4 runs (98 atoms): 103 to 165 s each on 16 vCPUs (AMD EPYC, Intel Xeon).", "r²SCAN optical spectrum in VASP, 4 runs (98 atoms): 388 to 696 s each on 16 vCPUs (AMD EPYC, Intel Xeon).", "r²SCAN response to a field in VASP (again, by damped steps, as the Born charges had missed their sum rule), 3 runs (98 atoms): 892 to 2,773 s each on 16 vCPUs (AMD EPYC, Intel Xeon)."]}